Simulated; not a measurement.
{"material": "amorphous SrTiO₃", "defect": "F in place of O", "method": "These results are calculated by density functional theory, in the hybrid HSE06 unless a key names another functional. The film is modelled by 6 periodic cells, with no surface, which were chosen from 8 for a low energy and a wide gap. First the learned potential PET-MAD-S 1.6 quenched them from the melt at about 60 K/ps, with springs to keep hot anions from pairing. r²SCAN then aged each by keeping whichever of over 100 local disturbances lowered it, and r²SCAN+rVV10 relaxed it to zero stress. Plain r²SCAN then relaxed its atoms once more. Each site is a random O atom of a cell. The film only relaxes about the defect, and isn't melted or annealed with it, so an impurity that was there during growth may be bonded otherwise. Our plane-wave PAW DFT code relaxed each charge at fixed volume and spin, first in r²SCAN (500 eV) from distorted starts and from the neighbouring charges' structures, and then in HSE06 (450 eV) from the best of those, at Γ. Spin–orbit coupling and zero-point motion are left out. Charged cells have Kumagai and Oba's correction, and vertical levels that of Gake et al., both in our own code, with the film's dielectric constants from perturbation theory in r²SCAN, at Γ in one to three of its cells.", "known_error": "In our tests, mostly on vacancies, H and main-group guests in oxides and nitrides, a site's thermodynamic level in HSE06 moved by 0.05 eV in VASP at the same structures (root mean square), by 0.2 in a cell four times as large, and by 0.2 with 60% more starts, which moved a mean of six sites by 0.1. Most hardly moved, and a few by 1 eV or more. Those starts moved HSE06's vertical levels by 0.4 eV, and formation energies in both HSE06 and r²SCAN by 0.2, apart from two sites in Si₃N₄. Where we compared them, HSE06's gaps of such cells lay from about 1.5 eV under measured ones (SiO₂ and AlN) to about 1 over (Nb₂O₅), so whether a level near an edge is in a real film's gap isn't settled.", "check_against_measurements": "In HSE06, eleven vertical levels in amorphous oxides were 0.9 eV from measured absorption, photoemission and detrapping energies (root mean square), which misses our bar of 0.6, though an absorption also has the attraction that these leave out. The error in a change was 1.2 eV, against 2.1 for predicting none. HSE06's thermodynamic levels in two silicate glasses failed against redox potentials in melts: under 80% of pairs were in order, and changes were worse than predicting none. A melt compensates each charge and these cells don't, and the errors follow the defect's charge, by about 1 eV for each unit.", "warnings": [], "definitions": "A level is the Fermi level at which two relaxed charges are equal in energy, whatever barrier lies between them. A vertical level keeps the atoms of its first charge, and has no attraction between electron and hole. Each method's edges are its own highest filled and lowest empty levels of the same cell with nothing added. They can be tail states, and they and the film's own traps can lie on the miscoordinated atoms that a fast quench leaves. U is the level at which a charge gains an electron less that at which it loses one. It is given only at sites where every carrier is on or beside the defect, so its mean needn't be the difference of the mean levels. A carrier counts as spread if under about half of it lies in a sphere of 15 atoms' volume. So small a cell can't hold a shallow, hydrogen-like state. A state with no unpaired electron is spin-restricted. Each method has its own state of each charge, which is the lowest that it found, except that one with a spread carrier has to be 0.7 eV lower to count, and one with a carrier trapped elsewhere 0.5 eV. Charges that weren't tried can be lower, as the film itself can trap further carriers. A bond is any contact within 0.45 Å of the covalent radii's sum that no third atom bridges at over 80°. Formation energies have the Fermi level at the method's own valence edge, and exchange atoms with F₂ molecules and O₂ molecules. They leave out what the glass itself gained, where undoing the defect shows a gain. An atom's spin or share is that in its Voronoi cell.", "charges_tried": ["+1", "0", "−1"], "site": "5 of 6", "place_angstrom": [6.93, 8.7, 7.88], "bonds_of_the_O_that_was_there_in_r2scan": "Ti at 1.80, Sr at 2.44, Sr at 2.57, Sr at 2.63 Å", "the_host_cells_atoms_by_number_of_bonds_in_r2scan": {"O": {"3": 14, "4": 40, "5": 9}, "Sr": {"4": 1, "6": 6, "7": 7, "8": 6, "9": 1}, "Ti": {"4": 6, "5": 13, "6": 2}}, "structure_before_relaxing_made_from_the_r2scan_host": {"lattice_angstrom": [[11.443, -0.013, 0.258], [-0.013, 11.755, 0.072], [0.257, 0.072, 11.609]], "positions_angstrom": {"O1": [4.34, 10.7, 6.06], "O2": [10.45, 4.38, 7.24], "O3": [7.35, 6.31, 5.52], "O4": [7.65, 3.07, 11.07], "O5": [8.43, 11.63, 3.08], "O6": [7.94, 4.73, 8.48], "O7": [0.7, 8.06, 2.17], "O8": [5.87, 0.9, 9.44], "O9": [1.6, 5.86, 6.23], "O10": [5.64, 9.7, 1.68], "O11": [1.73, 10.76, 7.33], "O12": [8.86, 8.79, 3.14], "O13": [4.1, 3.38, 1.82], "O14": [6.1, 6.74, 1.42], "O15": [4.25, 10.27, 8.9], "O16": [2.01, 8.02, 4.52], "O17": [1.62, 9.99, 0.01], "O18": [11.07, 3.3, 2.22], "O19": [4.12, 8.38, 11.64], "O20": [3.61, 1.68, 7.8], "O21": [8.29, 1.1, 8.62], "O22": [6.29, 0.63, 0.4], "O23": [1.92, 2.21, 3.44], "O24": [10.92, 5.05, 10.88], "O25": [8.32, 4.06, 1.99], "O26": [9.1, 7.48, 9.55], "O27": [6.78, 1.25, 5.83], "O28": [1.42, 7.29, 11.26], "O29": [10.83, 2.08, 9.35], "O30": [1.5, 4.2, 8.92], "O31": [3.28, 1.31, 10.6], "O32": [2.77, 9.96, 2.52], "O33": [6.41, 3.87, 4.33], "O34": [11.38, 11.18, 10.35], "O35": [10.83, 11.77, 7.63], "O36": [3.12, 6.99, 1.96], "O37": [9.72, 2.62, 4.62], "O38": [10.05, 9.52, 0.48], "O39": [3.29, 8.16, 7.22], "O40": [9.75, 6.94, 1.4], "O41": [9.05, 0.6, 10.99], "O42": [6.82, 9.38, 10.59], "O43": [9.16, 10.25, 9.05], "O44": [3.76, 3.14, 5.32], "O45": [4.75, 3.79, 9.49], "O46": [4.45, 5.95, 5.08], "O47": [1.23, 6.91, 8.7], "O48": [-0.01, 8.61, 6.85], "O49": [5.95, 3.65, 6.85], "O50": [1.03, 10.86, 4.77], "O51": [1.07, 2.55, 6.78], "O52": [9.89, 10.51, 5.44], "O53": [0.07, 0.87, 0.72], "O54": [2.14, 4.75, 11.5], "O55": [11.34, 10.33, 2.57], "O56": [6.95, 10.01, 5.02], "O57": [4.85, 1.55, 3.76], "O58": [4.7, 8.03, 3.62], "O59": [6.16, 5.99, 10.2], "O60": [2.41, 4.99, 3.53], "O61": [5.42, 6.05, 7.55], "O62": [10.15, 5.37, 3.9], "Sr63": [5.04, 10.84, 3.7], "Sr64": [5.62, 8.16, 5.9], "Sr65": [10.92, 0.76, 3.5], "Sr66": [7.92, 6.43, 3.09], "Sr67": [4.25, 5.22, 0.27], "Sr68": [1.53, 0.77, 8.87], "Sr69": [3.31, 4.34, 7.3], "Sr70": [9.17, 6.46, 7.28], "Sr71": [0.46, 4.13, 4.95], "Sr72": [6.42, 2.5, 1.97], "Sr73": [8.48, 2.77, 6.85], "Sr74": [2.6, 0.95, 5.59], "Sr75": [4.97, 7.93, 9.34], "Sr76": [6.53, 11.28, 7.51], "Sr77": [7.78, 10.48, 0.9], "Sr78": [8.44, 5.74, 11.17], "Sr79": [11.22, 8.72, 9.87], "Sr80": [4.69, 10.92, 11.26], "Sr81": [1.95, 2.4, 0.84], "Sr82": [0.48, 5.67, 1.74], "Sr83": [10.16, 2.73, 11.69], "Ti84": [7.4, 1.41, 10.54], "Ti85": [1.54, 7.42, 6.98], "Ti86": [4.41, 1.97, 9.35], "Ti87": [3.33, 3.31, 3.5], "Ti88": [9.64, 3.79, 3.23], "Ti89": [9.81, 0.26, 9.21], "Ti90": [7.98, 8.91, 9.33], "Ti91": [11.54, 3.4, 8.27], "Ti92": [1.34, 9.54, 3.39], "Ti93": [11.37, 10.42, 6.56], "Ti94": [3.36, 10.01, 7.39], "Ti95": [6.2, 4.89, 8.77], "Ti96": [5.63, 2.43, 5.22], "Ti97": [8.51, 10.29, 4.24], "Ti98": [2.12, 8.31, 0.69], "Ti99": [4.94, 8.05, 1.75], "Ti100": [3.2, 6.8, 3.87], "Ti101": [0.03, 10.91, 0.3], "Ti102": [1.11, 5.52, 10.19], "Ti103": [10.31, 8.51, 1.99], "Ti104": [5.98, 5.17, 5.72], "F105": [6.93, 8.7, 7.88]}}, "gap_in_hse06_ev": 4.97, "gap_in_r2scan_ev": 3.64, "levels": [{"charges": "+1/0", "above_valence_edge_in_hse06_ev": 4.29, "below_conduction_edge_in_hse06_ev": 0.68, "above_valence_edge_in_r2scan_ev": 3.26, "notes_on_hse06": ["Here the spin changes on the atoms beside the F, and hardly on the F itself."]}, {"charges": "0/−1", "above_valence_edge_in_hse06_ev": 3.76, "below_conduction_edge_in_hse06_ev": 1.21, "above_valence_edge_in_r2scan_ev": 3.58, "notes_on_hse06": ["Here a carrier lies mainly on the film's atoms beyond the defect's first neighbours at charge −1, in a trap that the film has anyway or that the defect made."]}, {"charges": "+1/−1", "above_valence_edge_in_hse06_ev": 4.02, "below_conduction_edge_in_hse06_ev": 0.95, "above_valence_edge_in_r2scan_ev": 3.42, "notes_on_hse06": ["Here a carrier lies mainly on the film's atoms beyond the defect's first neighbours at charge −1, in a trap that the film has anyway or that the defect made."]}], "vertical_levels": [{"from_charge": "0", "to_charge": "+1", "above_valence_edge_in_hse06_ev": 2.73, "below_conduction_edge_in_hse06_ev": 2.24}], "states_in_hse06": [{"charge": "+1", "unpaired_electrons": 0, "lowest_of_the_charges_tried_at_fermi_levels": "below 4.02 eV", "formation_energy_in_hse06_ev": -3.74, "formation_energy_in_r2scan_ev": -2.97, "correction_included_in_hse06_ev": 0.12, "bonds_of_the_added_F": "Ti at 1.90, Sr at 2.49, Sr at 2.60, Sr at 2.72 Å", "unpaired_electrons_tried_in_either_method": [0], "starts": {"HSE06": 2, "r²SCAN": 8}, "largest_force_ev_per_angstrom": 0.016, "relaxed_positions_of_atoms_that_moved_over_0.15_angstrom": {"O5": [8.2, 11.44, 3.22], "O10": [5.6, 9.82, 1.8], "O12": [8.91, 8.66, 3.27], "O17": [1.49, 9.93, -0.06], "O32": [2.64, 9.75, 2.34], "O43": [8.96, 10.31, 9.03], "O52": [10.05, 10.54, 5.41], "O56": [7.16, 9.92, 5.32], "O57": [4.91, 1.72, 3.66], "Sr63": [5.61, 11.17, 3.85], "Sr72": [6.36, 2.65, 1.84], "Sr75": [4.79, 7.89, 9.41], "Ti97": [8.61, 10.16, 4.36], "F105": [6.79, 8.7, 7.94]}}, {"charge": "0", "unpaired_electrons": 1, "carriers": "on or beside the defect", "formation_energy_in_hse06_ev": 0.55, "formation_energy_in_r2scan_ev": 0.29, "bonds_of_the_added_F": "Ti at 2.02, Sr at 2.44, Sr at 2.53, Sr at 2.55 Å", "atoms_with_most_spin": [{"atom": "Ti90", "spin": 0.85, "from_the_added_atom_angstrom": 2.0, "bonds": "O at 1.79, O at 1.86, O at 1.92, F at 2.02 Å"}], "other_minima": [{"uncorrected_energy_over_this_in_hse06_ev": -0.46, "unpaired_electrons": 1, "carriers": "some trapped elsewhere in the film"}, {"uncorrected_energy_over_this_in_hse06_ev": -0.13, "unpaired_electrons": 1, "carriers": "some trapped elsewhere in the film"}], "unpaired_electrons_tried_in_either_method": [1], "starts": {"HSE06": 3, "r²SCAN": 17}, "largest_force_ev_per_angstrom": 0.018, "relaxed_positions_of_atoms_that_moved_over_0.15_angstrom": {"O1": [4.5, 10.72, 6.11], "O5": [8.23, 11.44, 3.21], "O7": [0.55, 7.99, 2.18], "O10": [5.54, 9.86, 1.88], "O11": [1.82, 10.84, 7.23], "O12": [8.86, 8.63, 3.22], "O14": [5.97, 6.9, 1.59], "O17": [1.43, 9.9, -0.07], "O32": [2.58, 9.73, 2.32], "O33": [6.45, 4.03, 4.35], "O34": [11.26, 11.1, 10.31], "O38": [9.91, 9.48, 0.48], "O42": [6.68, 9.41, 10.7], "O43": [8.9, 10.35, 8.89], "O52": [10.06, 10.46, 5.38], "O56": [7.18, 9.9, 5.29], "O57": [4.93, 1.74, 3.65], "O58": [4.55, 8.08, 3.73], "Sr63": [5.64, 11.21, 3.91], "Sr67": [4.19, 5.39, 0.38], "Sr72": [6.35, 2.65, 1.8], "Sr75": [4.83, 7.96, 9.45], "Sr76": [6.7, 11.34, 7.55], "Ti90": [7.91, 8.84, 9.54], "Ti96": [5.65, 2.57, 5.17], "Ti97": [8.63, 10.12, 4.32], "Ti99": [4.82, 8.21, 1.89], "F105": [6.67, 8.83, 7.95]}}, {"charge": "−1", "unpaired_electrons": 2, "carriers": "some trapped elsewhere in the film", "lowest_of_the_charges_tried_at_fermi_levels": "above 4.02 eV", "formation_energy_in_hse06_ev": 4.3, "formation_energy_in_r2scan_ev": 3.87, "correction_included_in_hse06_ev": 0.2, "bonds_of_the_added_F": "Sr at 2.33, Sr at 2.42, Sr at 2.48 Å", "atoms_with_most_spin": [{"atom": "Ti93", "spin": 0.85, "from_the_added_atom_angstrom": 5.5, "bonds": "O at 1.96, O at 1.97, O at 2.01, O at 2.05, O at 2.08 Å"}, {"atom": "Ti100", "spin": 0.84, "from_the_added_atom_angstrom": 5.7, "bonds": "O at 2.01, O at 2.05, O at 2.07, O at 2.07, O at 2.08, O at 2.23 Å"}], "other_minima": [{"uncorrected_energy_over_this_in_hse06_ev": 0.55, "unpaired_electrons": 2}, {"uncorrected_energy_over_this_in_hse06_ev": 0.9, "unpaired_electrons": 0}], "unpaired_electrons_tried_in_either_method": [0, 2], "starts": {"HSE06": 3, "r²SCAN": 32}, "largest_force_ev_per_angstrom": 0.027, "relaxed_positions_of_atoms_that_moved_over_0.15_angstrom": {"O1": [4.59, 10.72, 6.31], "O4": [7.98, 2.95, 10.91], "O5": [8.29, 11.36, 3.6], "O7": [0.16, 8.23, 2.15], "O8": [6.07, 0.88, 9.45], "O9": [1.9, 5.96, 5.96], "O10": [5.4, 9.98, 2.02], "O11": [1.79, 10.9, 7.24], "O12": [8.54, 8.66, 2.84], "O13": [4.06, 3.56, 1.86], "O14": [5.64, 7.03, 1.8], "O15": [3.9, 10.37, 9.18], "O16": [1.64, 8.27, 4.76], "O17": [0.82, 9.75, -0.15], "O18": [10.96, 3.1, 2.06], "O19": [3.88, 8.69, 11.83], "O20": [3.57, 1.59, 7.95], "O21": [8.49, 1.17, 8.61], "O22": [6.49, 0.7, 0.37], "O24": [10.98, 5.08, 10.73], "O25": [8.24, 4.11, 1.87], "O28": [1.48, 7.16, 11.3], "O29": [11.08, 1.81, 9.03], "O30": [1.55, 4.03, 8.92], "O31": [3.59, 1.35, 10.77], "O32": [2.21, 9.82, 2.27], "O33": [6.58, 3.97, 4.28], "O34": [11.21, 10.89, 9.78], "O35": [10.51, 11.58, 7.03], "O36": [2.76, 7.21, 2.17], "O38": [9.36, 9.27, -0.11], "O39": [3.31, 8.3, 7.29], "O40": [9.56, 6.87, 1.15], "O41": [9.33, 0.43, 11.13], "O42": [6.81, 9.43, 10.8], "O43": [8.81, 10.32, 8.81], "O44": [3.93, 3.02, 5.22], "O45": [4.84, 3.72, 9.36], "O46": [4.58, 5.9, 4.99], "O47": [1.54, 6.68, 8.65], "O48": [0.13, 8.42, 7.08], "O50": [1.06, 11.01, 4.54], "O51": [1.24, 2.72, 6.51], "O52": [10.45, 9.64, 4.8], "O53": [0.31, 0.82, -0.05], "O54": [2.09, 4.6, 11.56], "O55": [10.31, 10.62, 1.84], "O56": [7.38, 9.6, 5.47], "O57": [5.25, 1.56, 3.57], "O58": [4.35, 8.3, 3.96], "O59": [6.03, 5.95, 10.38], "O60": [2.25, 4.96, 3.52], "O62": [10.11, 5.3, 3.69], "Sr63": [5.74, 11.06, 4.17], "Sr64": [5.55, 8.1, 6.04], "Sr65": [10.67, 0.61, 3.6], "Sr66": [7.72, 6.32, 3.01], "Sr67": [3.99, 5.6, 0.61], "Sr68": [1.8, 0.44, 9.32], "Sr69": [3.38, 4.21, 7.25], "Sr71": [0.34, 4.22, 4.88], "Sr72": [6.31, 2.68, 1.69], "Sr75": [4.97, 8.06, 9.66], "Sr76": [6.8, 11.23, 7.61], "Sr77": [7.68, 10.62, 1.28], "Sr78": [8.52, 5.57, 10.99], "Sr79": [11.49, 8.43, 9.91], "Sr80": [4.87, 11.03, 11.44], "Sr83": [10.42, 2.71, 11.39], "Ti84": [7.71, 1.29, 10.49], "Ti85": [1.7, 7.39, 6.98], "Ti86": [4.57, 1.92, 9.36], "Ti88": [9.58, 3.72, 3.05], "Ti89": [10.02, 0.09, 8.64], "Ti90": [8.38, 9.11, 10.04], "Ti91": [11.71, 3.26, 8.13], "Ti92": [1.02, 9.41, 3.52], "Ti93": [11.66, 10.12, 6.39], "Ti94": [3.4, 10.14, 7.5], "Ti96": [5.77, 2.46, 5.06], "Ti97": [8.7, 9.8, 4.32], "Ti98": [1.87, 8.53, 0.77], "Ti99": [4.54, 8.38, 2.15], "Ti100": [2.97, 6.8, 4.19], "Ti101": [-0.67, 11.1, -0.14], "Ti102": [1.23, 5.42, 10.19], "Ti103": [9.94, 8.51, 1.61], "F105": [6.56, 8.81, 8.12]}}]}